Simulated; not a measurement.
{"formula": "W2TeSe3", "space_group": "P3m1", "property": "piezoelectric response", "method": {"name": "r²SCAN+rVV10, from the Berry phases and stresses of strained cells, the Born charges and the vibrations at Γ, at 0 K, with the response to a field in r²SCAN", "program": "dft", "known_error": "In our tests of r²SCAN on three crystals like wurtzite, d₃₃ was 2 to 20% from the measured one, and a soft crystal's coefficients, or those whose electrons' and atoms' parts largely cancel, can be much further off."}, "notes": ["The coefficients are the independent ones of one domain, in Voigt's notation, with x along a and y in the plane of a and b. e is for a held strain, and d for a free crystal. Both change sign in the inverted crystal.", "The values leave out spin–orbit coupling.", "The remaining notes are on the crystal's structure and ground state.", "Without spin–orbit coupling, a narrow gap in r²SCAN+rVV10 of a compound of Sb, Te, Hg or Tl can be too wide as well as too narrow."], "caution": "Some of these results are doubtful; see the notes after them.", "values": {"largest_longitudinal_e_C_per_m2": 0.15, "largest_longitudinal_d_pC_per_N": 3.1, "largest_shear_d_pC_per_N": 2.3, "size_of_hydrostatic_d_pC_per_N": 3.0, "largest_longitudinal_g_mV_m_per_N": 50.1, "largest_thickness_coupling_k2_percent": 0.7, "largest_shear_thickness_coupling_k2_percent": 0.3, "largest_clamped_film_e31f_C_per_m2": 0.04, "largest_harvesting_figure_GPa": 0.01, "e_C_per_m2": {"e15": -0.03, "e22": 0.03, "e31": -0.02, "e33": -0.15}, "d_pC_per_N": {"d15": -1.6, "d22": 0.2, "d31": 0.1, "d33": -3.1}, "elastic_constants_GPa": {"C11": 187, "C12": 36.8, "C13": 11.4, "C33": 48.2, "C44": 16.7, "C14": 0.0}}, "structure": {"cell": {"a": 3.356, "c": 13.418}, "sites": [["W", "1a", 0, 0, 0], ["W", "1b", "1/3", "2/3", 0.4844], ["Te", "1a", 0, 0, 0.6248], ["Se", "1a", 0, 0, 0.3627], ["Se", "1b", "1/3", "2/3", 0.1227], ["Se", "1b", "1/3", "2/3", 0.8774]], "relaxed_in": "r²SCAN+rVV10", "starting_structure": "a calculated one from the Alexandria database"}, "ground_state": {"method": "r²SCAN+rVV10", "program": "dft", "energy_above_hull_meV_per_atom": 32, "magnetic_order": "none"}, "notes_on_the_results": {"notes": ["The longitudinal e is largest in size along c, at −0.15 C/m². Of that, −0.04 comes from the electrons with the atoms held, and −0.11 from the atoms' shifts, to which the vibration at 207 cm⁻¹ (62% Te and 28% Se, by kinetic energy) gives −0.10.", "A plate's most nearly longitudinal thickness vibration has a coupling k² of up to 0.7%, with the plate's normal along c. Along it, the static permittivity with the cell held is 6.9, and the stiffness against stretching is 48 GPa. A shear thickness vibration's k² is up to 0.3%, with the normal along (x, y, z) = (0.00, 0.50, 0.87). Its motion is along (x, y, z) = (0.00, −0.44, 0.90), with an e of 0.10 C/m² in size and a stiffness at zero field of 34.4 GPa. The static permittivity along that normal is 9.1.", "In a film that its substrate holds in the plane, the transverse coefficient e₃₁,f, which is the charge on its faces for a stretch in the plane, is up to 0.04 C/m² in size, with the film's normal along (x, y, z) = (0.00, 1.00, 0.09). The harvesting figure e₃₁,f²/ε is under 0.1 GPa.", "In size, the largest longitudinal d is 3.1 pC/N, along c. The largest voltage coefficient g of a plate with electrodes on its faces, which is d over the free crystal's permittivity, both along its normal, is 50.1 mV m/N, along c. The largest shear coefficient of any cut is 2.3 pC/N in size, with the field along (x, y, z) = (0.00, 0.73, 0.69), and the shear in a plane that contains the field. The hydrostatic coefficient, which is the polarisation that an equal pressure on all sides gives, is 3.0 pC/N in size. For a field along the polar axis, in whichever sense gives the larger result, the least of the three principal strain coefficients is −0.1 pC/N. That is no further from zero than its error of 0.8 pC/N, so its sign isn't settled.", "The remaining notes are on the crystal's structure and ground state.", "Learned potentials relaxed some other structures of this formula and put them higher, and DFT didn't calculate them, so one may still be lower."]}, "run_times": {"this_property": ["r²SCAN+rVV10 finite-difference Γ-point phonons with their ground state (6 atoms, 225 k-points): 58 s on 16 vCPUs (Intel Xeon).", "r²SCAN DFPT permittivity and Born charges with their ground state (6 atoms, 225 k-points, further k-points of its own for the field's response): 14 s on 16 vCPUs (AMD EPYC).", "r²SCAN+rVV10 single point with Berry-phase polarisation, 5 runs (6 atoms, 300 k-points): 20 to 45 s each on 4 vCPUs (Intel Xeon), summing to 2.5 min.", "Together these used 29 vCPU-minutes."]}}